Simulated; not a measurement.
{"formula": "Mg3ZnGa2", "space_group": "Cmmm", "property": "Bader charges", "method": {"name": "r²SCAN, with Bader's analysis of the density", "program": "our DFT code", "known_error": "In our tests on over 100 crystals, our DFT code's and VASP's mean charges of an element differed by 0.01 e in the median, and by about 0.3 e at most, in perchlorates, where our DFT code's match a calculation with all the electrons."}, "notes": ["A Bader charge is not an oxidation state: in a salt it's usually smaller, and in an alloy it also counts how the atoms share the space.", "Our own script averages the atoms' charges, and gives any maximum of the density on a bond between two like atoms of a non-metal or metalloid to those atoms.", "Electrons between the atoms, as in an electride, count as an atom's unless the density has a maximum there."], "values": {"mean_charges_e": {"Mg": 1.52, "Zn": -1.36, "Ga": -1.6}, "mean_basin_volumes_Å3": {"Mg": 6.6, "Zn": 27.5, "Ga": 30.4}}, "structure": {"cell": {"a": 4.233, "b": 12.728, "c": 4.021}, "sites": [["Mg", "2a", 0, 0, 0], ["Mg", "4i", 0, 0.3338, 0], ["Zn", "2c", 0.5, 0, 0.5], ["Ga", "4j", 0, 0.1652, 0.5]], "relaxed_in": "r²SCAN", "starting_structure": "a calculated one from the Alexandria database"}, "ground_state": {"method": "r²SCAN", "program": "our DFT code", "energy_above_hull_meV_per_atom": 63, "magnetic_order": "none"}, "run_times": {"this_property": ["Our DFT code, r²SCAN single point with Bader charges (6 atoms, 768 k-points): 19 s on 4 vCPUs (AMD EPYC)."]}}